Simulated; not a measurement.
{"formula": "TiCu4Zn3", "space_group": "P4/mmm", "property": "relaxed structure and formation energy", "method": {"name": "r²SCAN", "program": "dft", "known_error": "On alloys and other crystals with few anions or none in our tests, it missed measured formation enthalpies by 0.05 eV per atom and volumes by 1.5% on average. Its competing phases and elements may have used any of our builds. Put on one zero, their energies agreed within 0.13 meV per atom in nine of ten, but about one magnetic run in fifty ended in another state."}, "notes": ["A learned potential took the relaxation's first steps, and DFT finished it. No distortion of lower symmetry was looked for, except any that an order of spins or orbitals brings, so the crystal may be unstable against one.", "The hull is built from a list of measured and predicted phases of these elements, in the same method. Most of those were relaxed by a learned potential and then loosely by DFT, which in a few left the potential's cell as it was.", "In our tests the cohesive energies of 22 transition metals missed by 0.4 eV per atom on average, and a compound carries its elements' errors in proportion.", "The states at the Fermi level are averaged over about 0.1 eV.", "A label such as Zn1 counts that element's sites, in the structure's order.", "The formation energy is relative to ω-Ti (lower in r²SCAN than its usual form), fcc Cu and hcp Zn.", "Our list of phases has no other structure of this formula, so none was compared."], "structure": {"cell": {"a": 4.16, "c": 5.943}, "sites": [["Ti", "1a", 0, 0, 0], ["Cu", "4i", 0, 0.5, 0.255], ["Zn", "1b", 0, 0, 0.5], ["Zn", "1c", 0.5, 0.5, 0], ["Zn", "1d", 0.5, 0.5, 0.5]], "relaxed_in": "r²SCAN", "before_relaxation": {"source": "a calculated one from the Alexandria database", "space_group": "P4/mmm", "cell": {"a": 4.203, "c": 6.066}, "sites": [["Ti", "1a", 0, 0, 0], ["Cu", "4i", 0, 0.5, 0.2547], ["Zn", "1b", 0, 0, 0.5], ["Zn", "1c", 0.5, 0.5, 0], ["Zn", "1d", 0.5, 0.5, 0.5]]}}, "values": {"formation_energy_eV_per_atom": -0.099, "energy_above_hull_meV_per_atom": 52, "cohesive_energy_eV_per_atom": 3.18, "band_gap_eV": 0.0, "states_at_fermi_level_per_eV_per_atom": 0.39, "unenhanced_sommerfeld_coefficient_mJ_per_K2_per_mol_of_atoms": 0.91, "density_g_per_cm3": 8.04, "volume_Å3_per_atom": 12.86, "magnetic_order": "none", "dimensions_of_bonding": 3, "is_polar": false, "nearest_neighbours_Å": {"Cu–Zn": 2.54, "Ti–Cu": 2.57}, "neighbours": {"Ti": "8 Cu at 2.57 Å and 6 Zn (4 at 2.94 and 2 at 2.97 Å)", "Cu": "6 Zn (4 at 2.54 and 2 at 2.57 Å), 2 Ti at 2.57 Å and 6 Cu (1 at 2.91, 4 at 2.94 and 1 at 3.03 Å)", "Zn1": "8 Cu at 2.54 Å, 4 Zn at 2.94 Å and 2 Ti at 2.97 Å", "Zn2": "8 Cu at 2.57 Å, 4 Ti at 2.94 Å and 2 Zn at 2.97 Å", "Zn3": "8 Cu at 2.54 Å and 6 Zn (4 at 2.94 and 2 at 2.97 Å)"}, "lowest_mixture_of_other_formulas": [{"formula": "Cu3Zn", "space_group": "Pm-3m", "share_of_atoms": 0.6, "formation_energy_eV_per_atom": -0.076, "structure_is_by_analogy": true}, {"formula": "TiZn2", "space_group": "P6_3/mmc", "share_of_atoms": 0.3, "formation_energy_eV_per_atom": -0.29, "structure_is_from": "the Materials Project"}, {"formula": "TiCu2Zn", "space_group": "Fm-3m", "share_of_atoms": 0.1, "formation_energy_eV_per_atom": -0.19, "structure_is_from": "the Materials Project"}], "energy_above_that_mixture_meV_per_atom": 52}, "notes_on_the_results": {"notes": ["No lower state came from starting with parallel or opposed spins."]}, "run_times": {"relaxation_and_ground_state": ["The learned potential PET-MAD, first guess at the structure, which DFT may not use (8 atoms): 11 s on 4 vCPUs (AMD EPYC).", "r²SCAN single point, 12 runs: from 7 s (8 atoms, 294 k-points, light settings) to 36 s (16 atoms, 144 k-points, spin-polarised, light settings) on 4 vCPUs (AMD EPYC), summing to 3.4 min.", "r²SCAN single point (16 atoms, 150 k-points, spin-polarised, light settings): 12 s on 16 vCPUs (AMD EPYC).", "r²SCAN relaxation, 2 runs (8 atoms): 16 s (392 k-points, 5 steps) and 20 s (384 k-points, 7 steps) on 4 vCPUs (AMD EPYC).", "r²SCAN single point with band energies (8 atoms, 490 k-points, bands at 207 k-points): 20 s on 4 vCPUs (AMD EPYC).", "Together these used 21 vCPU-minutes."]}}